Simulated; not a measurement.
{"formula": "TiSi", "space_group": "Pnma", "property": "relaxed structure and ground state", "method": {"name": "PBE", "program": "dft", "in_general": "The crystal is relaxed with density functional theory in a plane-wave PAW code, using PBE, a GGA functional, with spin. DFT starts from a learned potential's guess (PET-MAD or PET-OMat) where that lies near the starting structure, and from the starting structure too where the guess goes far. A few collinear magnetic orders are tried wherever a moment survives, and the relaxation keeps the starting symmetry unless such an order lowers it. All this is at 0 K, for perfectly ordered crystals, without zero-point energy, spin–orbit coupling, a Hubbard U or long-range dispersion forces."}, "values": {"volume_Å3_per_atom": 14.92, "density_g_per_cm3": 4.23, "formation_energy_eV_per_atom": -0.773, "band_gap_eV": 0.0, "magnetic_order": "none"}, "structure": {"cell": {"a": 6.534, "b": 3.648, "c": 5.008}, "sites": [["Ti", "4c", 0.1762, 0.25, 0.1288], ["Si", "4c", 0.0442, 0.25, 0.6459]], "relaxed_in": "PBE", "starting_structure": "a calculated one from the Materials Project", "before_relaxation": {"space_group": "Pnma", "cell": {"a": 6.512, "b": 3.632, "c": 4.993}, "sites": [["Ti", "4c", 0.1757, 0.25, 0.1282], ["Si", "4c", 0.0439, 0.25, 0.6446]]}}, "notes_on_the_results": {"notes": ["Relaxed TiSi: space group Pnma, 8 atoms in the primitive cell, 14.92 Å³ per atom, 4.23 g/cm³", "Neighbours: Ti has 7 Si at 2.57 to 2.77 Å and 8 Ti (2 at 3.21, 4 at 3.24 and 2 at 3.49 Å). Si has 2 Si at 2.41 Å and 7 Ti at 2.57 to 2.77 Å.", "Formation energy: −0.773 eV per atom, from hcp Ti (space group P6_3/mmc) and Si (space group Fd-3m).", "Magnetism: no moments. No lower state came from starting with parallel spins.", "Band gap (PBE): none, as the valence and conduction bands overlap, by at least 0.41 eV. The density of states at the Fermi level, averaged over about 0.1 eV, is 0.27 per eV per atom."]}, "run_times": {"this_calculation": ["PBE single point, 5 runs (8 atoms): from 7 s (80 k-points, spin-polarised) to 14 s (756 k-points) on 4 vCPUs (Intel Xeon), summing to 48 s.", "PBE relaxation (8 atoms, 320 k-points, 5 steps): 17 s on 4 vCPUs (Intel Xeon).", "PBE relaxation (8 atoms, 756 k-points, 4 steps): 22 s on 16 vCPUs (Intel Xeon).", "PBE single point with band energies, 3 runs (8 atoms, 360 k-points): from 10 s (bands at 30 k-points) to 20 s (bands at 310 k-points) on 4 vCPUs (Intel Xeon), summing to 42 s.", "PBE single point with band energies (8 atoms, 360 k-points, bands at 970 k-points): 20 s on 16 vCPUs (Intel Xeon).", "Together these used 18 vCPU-minutes."]}}